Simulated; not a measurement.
{"fragment": "CH3", "formula": "CH3", "covered_by": "Ti*, 26 in the cell, or 19.0 a nm²", "face": "γ-TiAl(110)", "about": "Part of a network of reactions for the thermal atomic layer deposition of TiAl on itself. The slab was cut from the crystal at rev-vdW-DF2's lattice (a = 2.808, c = 4.064 Å), and is 8.4 Å thick, with its lowest 57% of atoms held and Al outermost. Its indices are those of the usual four-atom cell, whose a is √2 times that one. In rev-vdW-DF2 it had the lowest surface energy, by only 1 to 3%, of 8 endings of 5 low-index faces that aren't polar, each in its smallest cell, at chemical potentials midway between those of the film's equilibria with its two neighbouring solids. In rev-vdW-DF2's tests of this slab with Cl, CO and an adatom, a finer k-mesh than the energies' moved an energy of adsorption by up to 0.02 eV (1.3%), a wider cell (where the site was the same) by 0.02 eV (1.4%), and more held layers by 0.09 eV (6.0%), where the percentages are of those energies' mean size. The film is taken to be this form of the crystal, though it may grow in another, or be amorphous. The clean slab has no moment in rev-vdW-DF2, but r²SCAN+rVV10 has a magnetic state that is 5 meV an atom lower, which isn't used.", "method": "Plane-wave PAW DFT in our DFT code. rev-vdW-DF2 made the structures and vibrations, from starts that learned potentials proposed, and r²SCAN+rVV10, optB88-vdW and RPBE are single points on those structures. optB88-vdW is close kin to rev-vdW-DF2, so their agreement shows little. RPBE has no dispersion, so it binds large fragments too weakly, to the slab and to each other. A star marks what is adsorbed. Energies are electronic, with no zero-point energy unless they say so. PET-MAD ran with D3 dispersion. The slab is Al48Ti36, with its lowest 48 atoms held, in a cell of 1.37 nm² by 27.5 Å, with a dipole correction. Its k-mesh is 2×2 shifted for structures and 3×3 for energies, which are extrapolated from a Gaussian smearing of 0.2 eV. Each energy had a search for lower electronic states. rev-vdW-DF2's also tested for a magnet, and the other methods have spin only where it found one. In a bond or a structure the slab's atoms are marked (s) and the layer's (l), and z is from the slab's highest atom under the layer alone. Atoms count as bonded within 1.22 times the sum of their covalent radii plus 0.1 Å, and hollows of different stacking aren't told apart. Wavenumbers are with the slab held still, so by the reduced mass the stretch of a bond to one of its atoms is too low, by up to about half where that atom is much the lighter. The layer is held still too, so the stretch of a heavy atom's bond to one of its light atoms can be several times too low. The layer serves as the surface. Its atoms stay near their places in the lowest arrangement found in which all touch the slab, and none of the slab's moves by over about 1.8 Å. Each energy is taken against that layer alone. Whatever the equation names is added to the whole layer. Whether such a layer would form, or last at a process's temperature, isn't tested here.", "the_layer_alone_in_rev-vdW-DF2": {"copies_by_their_bonds": {"Ti to 4 Al and 1 Ti": 12, "Ti to 1 Al": 10, "Ti to 2 Al": 4}, "contacts_of_bonding_length_between_copies": {"Ti–Ti": 82}}, "known_errors": ["Against 9 binding energies of H, O and small molecules on Ru, Rh and Ir, derived from measurements, the mean absolute error was 0.33 eV (29% of the mean size) in rev-vdW-DF2, 0.49 (43%) in r²SCAN+rVV10, 0.33 (29%) in optB88-vdW and 0.29 (25%) in RPBE. In rev-vdW-DF2, all of them were too strong. RPBE's error is mostly that of NH₃ and two alkanes, which it binds too weakly or not at all. In rev-vdW-DF2, 7 differences between them of over 0.2 eV (0.61 on average) were 25% off, and 100% had the right sign. So rev-vdW-DF2 missed our pass mark (0.2 eV and 25%, with differences under 50% off and 85% right in sign). Trends between faces are barely tested. No measured case had a halogen, a precursor or a large ligand, or was on Mo or a compound.", "That check is of clean faces. Among spectators only two values were checked, water's binding among O on Ru and CO's barrier to burning among O on Rh (with 0.44 of a layer, against the measured 0.5), and the mean absolute error was 0.18 eV (20% of the mean size) in rev-vdW-DF2, 0.33 (37%) in r²SCAN+rVV10, 0.18 (21%) in optB88-vdW and 0.27 (30%) in RPBE. These are too few for a pass.", "A lower arrangement may exist. A fragment that is no step's reactant has seldom had such a start.", "Of 161 random states and tops on covered faces, a search twice as long from another seed found one lower by over 0.1 eV for 29 (18%), by 1.12 eV at most, and only a higher one for 25. It found one for 1 of the 2 that had none.", "In 14 random cases with no spin in the narrower cells, VASP's r²SCAN+rVV10 gave the saddles' heights over their two ends within 0.008 eV of this program's on average (1.0% of their mean size), and 0.04 eV at worst."], "search": "The learned potential PET-MAD relaxed 32 starts, and then 16 changes to the lowest. Another learned potential relaxed the lowest again, with more starts. DFT relaxed 4 of the proposed structures.", "reaction": "CH3(g) → CH3*", "its_energy_eV": {"covered": {"r²SCAN+rVV10": -4.46, "optB88-vdW": -4.23, "RPBE": -3.85, "signs": "agree"}, "clean": {"rev-vdW-DF2": -1.87, "r²SCAN+rVV10": -1.69, "optB88-vdW": -1.89, "RPBE": -1.57}}, "rise_from_the_clean_face_eV": {"r²SCAN+rVV10": -2.77, "optB88-vdW": -2.34, "RPBE": -2.28, "signs": "agree"}, "in_rev-vdW-DF2": {"bonded": "C to 3 Ti", "bonded_on_the_clean_face": "C to 1 Al", "bonds_to_the_slab_Å": {"C1–Ti(l)": [2.32, 2.36, 2.44]}, "own_bonds_Å": {"C1–H2": 1.11, "C1–H3": 1.12, "C1–H4": 1.12}, "bader_charge_e": "not given, as its basins were doubtful", "work_function_eV": {"the_layer_alone": 3.67, "with_it": 3.52}, "wavenumbers_cm-1": "186 201 288 350 507 552 1244 1306 1349 2704 2789 2839", "structure_Å": "C1 0.00 0.00 4.08; H2 0.71 0.27 4.90; H3 -0.28 -1.06 4.34; H4 -0.93 0.58 4.31; Ti(l) 1.89 0.88 2.97; Ti(l) 0.16 -1.54 2.21; Ti(l) -0.48 1.18 2.14"}, "doubts": ["Some of these results are doubtful; see the notes after them."], "notes_on_the_results": {"doubts": ["CH3* moves distant atoms of the slab or the layer by up to 0.71 Å, so its energy may include a change of the face itself."]}, "run_times": ["a search for a fragment's layers with the learned potential PET-MAD (112 atoms): 2,841 s on 16 vCPUs (AMD EPYC).", "anneals by molecular dynamics, and relaxations with a learned potential, and not DFT (110 atoms): 113 s on one shared H100.", "relaxations with a learned potential, and not DFT, 2 runs (110 to 114 atoms): 1 to 9 s each on one shared H100.", "rev-vdW-DF2 relaxation of a slab in our DFT code, 6 runs (110 to 114 atoms): 276 to 536 s each on 16 vCPUs (AMD EPYC, Intel Xeon).", "rev-vdW-DF2 single point on a slab in our DFT code, with a search for lower electronic states, 4 runs (110 to 114 atoms): 116 to 822 s each on 16 vCPUs (AMD EPYC, Intel Xeon).", "a search for a fragment's poses with the learned potential PET-MAD (114 atoms): 219 s on 16 vCPUs (Intel Xeon).", "r²SCAN+rVV10 single point on a slab in our DFT code, with a search for lower electronic states, 2 runs (110 to 114 atoms): 227 to 536 s each on 16 vCPUs (AMD EPYC, Intel Xeon).", "optB88-vdW single point on a slab in our DFT code, with a search for lower electronic states, 2 runs (110 to 114 atoms): 69 s each on 16 vCPUs (AMD EPYC).", "RPBE single point on a slab in our DFT code, with a search for lower electronic states, 2 runs (110 to 114 atoms): 75 to 92 s each on 16 vCPUs (AMD EPYC).", "rev-vdW-DF2 force constants of an adsorbate by finite differences in our DFT code (114 atoms): 604 s on 16 vCPUs (AMD EPYC)."]}